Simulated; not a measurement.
{"formula": "CaGaO(BO3)", "space_group": "Ccc2", "property": "point defect", "of": {"defect": "La on Ca's site"}, "method": {"name": "HSE06 supercell at one k-point, with the atoms held where r²SCAN left them after a search in PBEsol, and corrected for its size", "program": "VASP 6.6.1, with our DFT code for the band gap and the permittivities, and pydefect 0.10.1 for the correction"}, "notes": ["Charges from +1 to −1 were calculated, in a supercell of 84 atoms whose images lie 10.2 Å apart. There, at one mean-value k-point, away from Γ, VASP relaxed eleven defect structures with PBEsol, and then, with r²SCAN, the best at each charge that the defect held. A relaxation stops, often at its first step in the second functional, once it is predicted to gain under 4 meV more in the first or 8 meV in the second, and that gain is counted. One that runs out of steps may have up to 50 meV left. The size correction (after Kumagai and Oba) uses a static permittivity of 5.7 to 8.0 by axis.", "This La has its usual valence at a charge of +1, so at −1 the last electrons may be trapped on the host's atoms beside it. Only the nearest neighbours are listed, so longer bonds may be left out.", "The remaining notes are on the crystal's structure and ground state.", "The gap in r²SCAN is typically 20 to 30% too narrow, by our tests."], "caution": "Some of these results are doubtful; see the notes after them.", "structure": {"cell": {"a": 8.302, "b": 15.485, "c": 5.846}, "sites": [["Ca", "8d", 0.1421, 0.0909, 0], ["Ga", "8d", 0.0178, 0.2941, 0.2731], ["B", "8d", 0.24, 0.3917, 0.5401], ["O", "8d", 0.0368, 0.2288, 0.0182], ["O", "8d", 0.129, 0.0569, 0.5735], ["O", "8d", 0.1528, 0.3701, 0.7333], ["O", "8d", 0.1971, 0.3641, 0.3229]], "relaxed_in": "r²SCAN", "starting_structure": "a measured one from the Crystallography Open Database"}, "values": {"host_band_gap_eV": 5.86, "stable_charges": [1, -1], "transition_levels": [{"charges": "+1/-1", "above_valence_band_eV": 5.2, "below_conduction_band_eV": 0.65}]}, "ground_state": {"method": "r²SCAN", "program": "our DFT code", "energy_above_hull_meV_per_atom": 10, "magnetic_order": "none"}, "notes_on_the_results": {"notes": ["VASP then ran HSE06 on three of the defect's structures and on the perfect cell, with the atoms held. Those are the states that were stable in r²SCAN or might become so, with any other spin that lay lowest in PBEsol but that neither of the two could hold, and the hybrid hasn't tested any other charge. The valence-band top is the perfect cell's highest level, moved by r²SCAN's step from its k-point to the true top, and the gap of 5.9 eV is HSE06's by our DFT code.", "As the Fermi level rises through the gap, the defect's charge goes from +1 to −1. (+1/−1) lies 5.20 eV above the valence-band top and 0.65 eV below the conduction-band bottom. It takes more than one electron at once (negative U), and there the charge 0 lies 0.49 eV higher by a hydrogen-like estimate.", "Counting from the valence-band top, the study from r²SCAN's energies, in the same gap, has (+1/−1) at 4.96 eV.", "At a charge of +1, it has 6 O at 2.36 to 2.56 Å, where Ca had 6 O at 2.31 to 2.55 Å. At a charge of −1, it has 7 O at 2.35 to 2.74 Å, where Ca had 6 O at 2.31 to 2.55 Å, and lies 0.3 Å off the site, and one O atom has moved 1.9 Å off its site.", "Where La has a partly filled d or f shell, its levels are less sure, since its structures and spins come from semilocal functionals, and a hybrid too can misplace such a shell. At a charge of −1 the extra electrons spread widely from each of the search's usual starting structures that settled in PBEsol, whose conduction band lies too low. So four distorted starting structures were relaxed again at a k-point where that band lies 0.61 eV higher. The lowest structure that kept those electrons localised was relaxed in r²SCAN at the usual k-point, and kept them there too.", "HSE06 often makes so wide a gap too narrow, by a few tenths of an eV or, in the widest, by over 2 eV, so levels may lie further from one edge or both than is given, and one just inside the true gap may be missed."], "on_the_method": {"known_error": "Twenty donors' levels were 0.13 eV from measured ones on average, but the eight deeper than 0.1 eV were 0.3 off and the worst 1.2."}}, "run_times": {"this_property": ["Our DFT code, r²SCAN single point (28 atoms, 24 k-points): 9 s on 4 vCPUs (Intel Xeon 6975P-C).", "Our DFT code, HSE06 single point with band energies (28 atoms, 24 k-points, bands at 1 k-point): 1.7 min on 16 vCPUs (AMD EPYC).", "Our DFT code, r²SCAN single point with band energies (28 atoms, 48 k-points, bands at 4 k-points): 30 s on 4 vCPUs (AMD EPYC).", "Our DFT code, r²SCAN DFPT Γ-point phonons, permittivity and Born charges with their ground state (28 atoms, 24 k-points, further k-points of its own for the field's response): 82 s on 16 vCPUs (AMD EPYC).", "pydefect, finite-size charge corrections, 20 runs: 2 to 7 s each on 4 vCPUs, summing to 62 s.", "Its runs, timed or not, include those on the perfect crystal, and the semilocal search for the defect's structures."]}}